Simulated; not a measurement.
{"formula": "CaLa2I6", "space_group": "C2/m", "property": "relaxed structure and formation energy", "method": {"name": "r²SCAN+rVV10", "program": "our DFT code", "known_error": "On layered crystals in our tests, it missed measured formation enthalpies by 0.08 eV per atom and volumes by 1.9% on average. Its competing phases and elements may have used any of our builds. Put on one zero, their energies agreed within 0.13 meV per atom in nine of ten, but about one magnetic run in fifty ended in another state."}, "notes": ["The values with spin–orbit coupling rest on a further run, with no atom moved and the spins started along c. All the others leave it out. In our tests on six compounds, our DFT code and VASP differed by 0.01 eV per atom on average in the coupling's effect on the formation energy.", "The hull is built from a list of measured and predicted phases of these elements, in the same method. Most of those were relaxed by a learned potential and then loosely by DFT, which in a few left the potential's cell as it was.", "A label such as I1 counts that element's sites, in the structure's order.", "Our list of phases has no other structure of this formula, so none was compared.", "Its gap is called direct or indirect in the zone of the magnetic cell, which is twice as large as the crystal's primitive cell and folds its bands.", "r²SCAN+rVV10 can choose the wrong magnetic order, or give one to a crystal that really has none."], "caution": "Some of these results are doubtful; see the notes after them.", "values": {"formation_energy_eV_per_atom": -1.691, "energy_above_hull_meV_per_atom": 28, "cohesive_energy_eV_per_atom": 3.85, "band_gap_eV": 0.43, "gap_is_direct": true, "least_direct_gap_eV": 0.43, "density_g_per_cm3": 4.87, "volume_Å3_per_atom": 40.89, "magnetic_order": "antiferromagnetic", "kind_of_order_is_decided_in_this_method": false, "net_moment_μB_per_formula_unit": 0.0, "formation_energy_with_spin_orbit_eV_per_atom": -1.675, "band_gap_with_spin_orbit_eV": 0.43, "dimensions_of_bonding": 2, "is_polar": false, "nearest_neighbours_Å": {"Ca–I": 3.11, "La–I": 3.26}, "neighbours": {"Ca": "6 I (4 at 3.11 and 2 at 3.14 Å) [CaI₆ octahedron]", "La": "6 I (3 at 3.26, 2 at 3.28 and 1 at 3.33 Å) and 2 La at 3.84 Å [LaI₆ octahedron, angles 82 to 108°]", "I1": "1 Ca at 3.14 Å and 2 La at 3.28 Å", "I2": "3 La at 3.26 Å", "I3": "2 Ca at 3.11 Å and 1 La at 3.33 Å"}, "lowest_mixture_of_other_formulas": [{"formula": "LaI2", "space_group": "P6_3/mmc", "share_of_atoms": 0.667, "formation_energy_eV_per_atom": -1.654, "structure_is_by_analogy": true}, {"formula": "CaI2", "space_group": "P-3m1", "share_of_atoms": 0.333, "formation_energy_eV_per_atom": -1.849, "structure_is_from": "the Materials Project"}], "energy_above_that_mixture_meV_per_atom": 28}, "structure": {"cell": {"a": 16.733, "b": 4.317, "c": 10.631, "beta": 106.58}, "sites": [["Ca", "2a", 0, 0, 0], ["La", "4i", 0.3171, 0, 0.6398], ["I", "4i", 0.0294, 0, 0.3049], ["I", "4i", 0.3242, 0, 0.3366], ["I", "4i", 0.3612, 0, 0.9655]], "relaxed_in": "r²SCAN+rVV10", "before_relaxation": {"source": "a calculated one from the Alexandria database", "space_group": "C2/m", "cell": {"a": 17.623, "b": 4.374, "c": 11.853, "beta": 113.2}, "sites": [["Ca", "2a", 0, 0, 0], ["La", "4i", 0.3172, 0, 0.6401], ["I", "4i", 0.0311, 0, 0.282], ["I", "4i", 0.3235, 0, 0.3688], ["I", "4i", 0.3622, 0, 0.9425]]}}, "notes_on_the_results": {"notes": ["DFT reaches this structure both by itself and after a learned potential has taken the relaxation's first steps. No distortion of lower symmetry was looked for, except any that an order of spins or orbitals brings, so the crystal may be unstable against one.", "Through its 6 I, Ca shares edges with 2 Ca and 4 La. Through its 6 I, La shares edges with 2 Ca and 4 La.", "The strongest bonds, judged by their lengths, form layers, and the shortest contact between those is I–I at 4.15 Å.", "The formation energy is relative to fcc Ca, double hcp La and solid I₂.", "The LaI₂ in the mixture lies 9 meV per atom below a measured form, which is in space group I4/mmm (COD 1529708).", "The magnetic order is undecided, since the lowest states are too close to rank with confidence.", "The gap depends on the order: in r²SCAN+rVV10 and on the same k-points, another state, with a net moment of 2.0 μB per formula unit, has a gap that is 0.12 eV narrower.", "Spin–orbit coupling changes the gap by at most a third, and on average narrows the direct gaps by under a third of the least one, so the bands are taken not to be inverted by it. Its band edges weren't searched for again with spin–orbit coupling, so its gap with that may be too wide.", "In r²SCAN+rVV10, a gap as narrow as this crystal's is often half the real one, or less."]}, "run_times": {"relaxation_and_ground_state": ["The learned potential PET-MAD, first guess at the structure, which DFT may not use (9 atoms): 9 s on 4 vCPUs (AMD EPYC).", "Our DFT code, r²SCAN+rVV10 single point, 7 runs (9 atoms): from 14 s (36 k-points, light settings) to 32 s (36 k-points, spin-polarised, light settings) on 4 vCPUs (Intel Xeon), summing to 2.9 min.", "Our DFT code, r²SCAN+rVV10 single point, 20 runs (spin-polarised): from 5 s (18 atoms, 24 k-points, light settings) to 41 s (9 atoms, 192 k-points) on 16 vCPUs, summing to 5.4 min.", "Our DFT code, r²SCAN+rVV10 relaxation, 5 runs (spin-polarised): from 8 s (9 atoms, 36 k-points, 2 steps) to 35 s (18 atoms, 60 k-points, 2 steps) on 16 vCPUs (Intel Xeon), summing to 1.8 min.", "Our DFT code, r²SCAN+rVV10 single point with band energies, 4 runs (18 atoms, spin-polarised): from 12 s (18 k-points, bands at 13 k-points) to 97 s (60 k-points, bands at 70 k-points) on 16 vCPUs, summing to 3.9 min.", "Our DFT code, r²SCAN+rVV10+SOC single point with band energies (18 atoms, 18 k-points, bands at 13 k-points): 2.4 min on 16 vCPUs (Intel Xeon).", "Together these used 3.8 vCPU-hours."]}}